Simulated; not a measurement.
{"formula": "Ag2HgSF2", "space_group": "Cmcm", "property": "orbital make-up of the electronic states", "method": {"name": "r²SCAN, with Löwdin's projections of the states", "program": "our DFT code", "known_error": "In our tests on 61 crystals, our DFT code and VASP agreed within 0.05 eV on a centre and 1 point on a share nine times in ten, but another choice of orbitals often changes a share by 10 to 60% of itself, and typically moves a centre by 0.1 eV, or by 0.3 for an early metal's d and 0.7 for a metal's p."}, "notes": ["Our DFT code projects the states on free atoms' orbitals, made orthogonal by Löwdin's method, and our own script averages over energy, so counts and shares are approximate.", "A shell's centre is the mean energy of the middle 80% of its filled states, over all its element's atoms, and its marks are the means around their 10% and 90% points. Its count includes its share of the bonds, so a formally empty shell has one too.", "What a shell has below the lowest energy that is counted, as in the 2s bands of N, O and F, is left out, so its count can be short.", "Energies are from the valence-band top, and states are counted down to −12 eV, or −17 for Hg 5d. A shell may have gaps between its marks, so its centre is a mean and needn't be a level. Weight in a distant band can pull a mark far out, and the centre too.", "The shares of the highest filled and the lowest empty state are means over any states that are degenerate with them. Those within 0.3 eV can differ, since a flatter band nearby can outweigh that state.", "These states are calculated without spin–orbit coupling, which would split Hg 5d.", "The remaining notes are on the crystal's structure and ground state.", "r²SCAN puts Cu's and Ag's filled d levels too high, so such a compound's gap is typically 1 to 2 eV too narrow, and can close."], "caution": "Some of these results are doubtful; see the notes after them.", "structure": {"cell": {"a": 12.905, "b": 5.651, "c": 6.261}, "sites": [["Ag", "8g", 0.182, 0.4123, 0.25], ["Hg", "4a", 0, 0, 0], ["S", "4c", 0, 0.3199, 0.25], ["F", "8g", 0.1551, 0.8454, 0.25]], "relaxed_in": "r²SCAN", "starting_structure": "a calculated one, made by putting other elements into a structure from the Materials Project or the Crystallography Open Database and relaxing it with the learned potential PET-OMat"}, "values": {"filled_shells": {"Ag 4d": {"electrons_per_atom": 9.8, "centre_eV": -2.44, "lower_mark_eV": -4.2, "upper_mark_eV": -1.1}, "Hg 5d": {"electrons_per_atom": 9.9, "centre_eV": -6.23, "lower_mark_eV": -7.3, "upper_mark_eV": -4.4}, "S 3p": {"electrons_per_atom": 4.8, "centre_eV": -3.24, "lower_mark_eV": -6.7, "upper_mark_eV": -0.7}, "F 2p": {"electrons_per_atom": 5.7, "centre_eV": -3.47, "lower_mark_eV": -5.1, "upper_mark_eV": -1.4}}, "shares_within_0.3_eV_of_the_valence_band_top_percent": {"Ag 4d": 48, "S 3p": 27, "F 2p": 12, "Hg 5d": 2, "the rest": 11}, "shares_within_0.3_eV_of_the_conduction_band_bottom_percent": {"S 3p": 10, "Ag 4d": 9, "F 2p": 6, "Hg 5d": 5, "the rest": 69}, "shares_of_the_highest_filled_state_percent": {"Ag 4d": 49, "S 3p": 31, "F 2p": 6, "Hg 5d": 3, "the rest": 12}, "shares_of_the_lowest_empty_state_percent": {"Ag 4d": 10, "S 3p": 9, "Hg 5d": 6, "F 2p": 6, "the rest": 70}}, "ground_state": {"method": "r²SCAN", "program": "our DFT code", "energy_above_hull_meV_per_atom": 38, "magnetic_order": "none"}, "notes_on_the_results": {"notes": ["The rest of the states lies in shells that aren't named, such as most elements' outer s, or in no orbital, as between the atoms. At the conduction-band bottom it is so large that the named shells are a poor description. Most metals' empty p shells aren't projected on, so their neighbours' counts and shares take in part of that weight."]}, "run_times": {"this_property": ["Our DFT code, r²SCAN single point with density of states (12 atoms, 100 k-points, 1,089-point k-mesh for the density of states): 22 s on 16 vCPUs (Intel Xeon)."]}}